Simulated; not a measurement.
{"formula": "Pt6Cu5In", "space_group": "P2/m", "property": "orbital make-up of the electronic states", "method": {"name": "r²SCAN, with Löwdin's projections of the states", "program": "our DFT code", "known_error": "In our tests on 61 crystals, our DFT code and VASP agreed within 0.05 eV on a centre and 1 point on a share nine times in ten, but another choice of orbitals often changes a share by 10 to 60% of itself, and typically moves a centre by 0.1 eV, or by 0.3 for an early metal's d and 0.7 for a metal's p."}, "notes": ["Our DFT code projects the states on free atoms' orbitals, made orthogonal by Löwdin's method, and our own script averages over energy, so counts and shares are approximate.", "A shell's centre is the mean energy of the middle 80% of its filled states, over all its element's atoms, and its marks are the means around their 10% and 90% points. Its count includes its share of the bonds, so a formally empty shell has one too.", "Energies are from the Fermi level, and states are counted down to −12 eV, or −17 for In 5s and In 5p. A shell may have gaps between its marks, so its centre is a mean and needn't be a level. Weight in a distant band can pull a mark far out, and the centre too.", "Densities of states are of both spins, and are converged to about 5%, except beside narrow peaks and in dips. Those at the Fermi level are averaged over about 0.1 eV, so beside a steep edge they take in its tail.", "The rest of the states lies in shells that aren't named, such as most elements' outer s, or in no orbital, as between the atoms. Most metals' empty p shells aren't projected on, so their neighbours' counts and shares take in part of that weight.", "These states are calculated without spin–orbit coupling, which would split In 5p and Pt 5d."], "structure": {"cell": {"a": 4.561, "b": 5.614, "c": 6.646, "beta": 95.3}, "sites": [["Pt", "2i", 0, 0.2419, 0], ["Pt", "4o", 0.3251, 0.2457, 0.6586], ["Cu", "1d", 0.5, 0, 0], ["Cu", "2m", 0.173, 0, 0.3286], ["Cu", "2n", 0.1642, 0.5, 0.3365], ["In", "1e", 0.5, 0.5, 0]], "relaxed_in": "r²SCAN", "starting_structure": "a calculated one from the Alexandria database"}, "values": {"filled_shells": {"Pt 5d": {"electrons_per_atom": 9.1, "centre_eV": -3.0, "lower_mark_eV": -5.3, "upper_mark_eV": -0.7}, "Cu 3d": {"electrons_per_atom": 9.7, "centre_eV": -2.3, "lower_mark_eV": -4.1, "upper_mark_eV": -0.9}, "In 5s": {"electrons_per_atom": 1.1, "centre_eV": -6.91, "lower_mark_eV": -9.2, "upper_mark_eV": -1.5}, "In 5p": {"electrons_per_atom": 2.3, "centre_eV": -4.54, "lower_mark_eV": -7.2, "upper_mark_eV": -1.3}}, "states_at_the_fermi_level_per_eV_per_atom": 0.41, "mean_states_per_eV_per_atom_in_ranges_from_the_fermi_level": {"−1.5 to 0 eV": 1.53, "−0.3 to 0 eV": 0.64, "0 to 0.3 eV": 0.35, "0 to 1.5 eV": 0.27}, "shares_at_the_fermi_level_percent": {"Pt 5d": 49, "Cu 3d": 24, "In 5p": 4, "In 5s": 2, "the rest": 21}, "states_at_the_fermi_level_per_eV_per_atom_of_its_element": {"Pt 5d": 0.4, "Cu 3d": 0.24, "In 5s": 0.089, "In 5p": 0.2}}, "ground_state": {"method": "r²SCAN", "program": "our DFT code", "energy_above_hull_meV_per_atom": 19, "magnetic_order": "none"}, "notes_on_the_results": {"notes": ["Within 1.5 eV of the Fermi level the density of states, per eV and atom and averaged over about 0.1 eV, is highest (2.44) at −1.45 eV. Within 1.5 eV of the Fermi level it is lowest (0.20) at +1.45 eV."]}, "run_times": {"this_property": ["Our DFT code, r²SCAN single point with density of states (12 atoms, 336 k-points, 1,800-point k-mesh for the density of states): 80 s on 16 vCPUs (AMD EPYC)."]}}